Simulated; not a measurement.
{"formula": "Hf2TiNi3", "space_group": "Pmmn", "property": "relaxed structure and formation energy", "method": {"name": "r²SCAN", "program": "dft", "known_error": "On alloys and other crystals with few anions or none in our tests, it missed measured formation enthalpies by 0.05 eV per atom and volumes by 1.5% on average. Its competing phases and elements may have used any of our builds. Put on one zero, their energies agreed within 0.13 meV per atom in nine of ten, but about one magnetic run in fifty ended in another state."}, "notes": ["A learned potential took the relaxation's first steps, and DFT finished it. No distortion of lower symmetry was looked for, except any that an order of spins or orbitals brings, so the crystal may be unstable against one.", "The values with spin–orbit coupling rest on a further run, with no atom moved. All the others leave it out.", "The hull is built from a list of measured and predicted phases of these elements, in the same method. Most of those were relaxed by a learned potential and then loosely by DFT, which in a few left the potential's cell as it was.", "In our tests the cohesive energies of 22 transition metals missed by 0.4 eV per atom on average, and a compound carries its elements' errors in proportion.", "The states at the Fermi level are averaged over about 0.1 eV.", "A label such as Ni1 counts that element's sites, in the structure's order.", "The formation energy is relative to hcp Hf, ω-Ti (lower in r²SCAN than its usual form) and ferromagnetic fcc Ni.", "Our list of phases has no other structure of this formula, so none was compared."], "values": {"formation_energy_eV_per_atom": -0.451, "energy_above_hull_meV_per_atom": 15, "cohesive_energy_eV_per_atom": 5.68, "band_gap_eV": 0.0, "states_at_fermi_level_per_eV_per_atom": 0.63, "unenhanced_sommerfeld_coefficient_mJ_per_K2_per_mol_of_atoms": 1.48, "density_g_per_cm3": 10.61, "volume_Å3_per_atom": 15.15, "magnetic_order": "none", "formation_energy_with_spin_orbit_eV_per_atom": -0.456, "band_gap_with_spin_orbit_eV": 0.0, "states_at_fermi_level_with_spin_orbit_per_eV_per_atom": 0.63, "dimensions_of_bonding": 3, "is_polar": false, "nearest_neighbours_Å": {"Ti–Ni": 2.44, "Hf–Ni": 2.64}, "neighbours": {"Hf": "7 Ni at 2.64 to 2.94 Å, 2 Ti at 3.13 Å and 6 Hf (2 at 3.28, 2 at 3.29 and 2 at 3.41 Å)", "Ti": "8 Ni at 2.44 to 2.59 Å and 4 Hf at 3.13 Å", "Ni1": "4 Ti (2 at 2.58 and 2 at 2.59 Å), 4 Ni at 2.71 Å and 4 Hf (2 at 2.90 and 2 at 2.94 Å)", "Ni2": "2 Ti at 2.44 and 2.48 Å, 5 Hf (2 at 2.64, 2 at 2.66 and 1 at 2.70 Å) and 2 Ni at 2.71 Å"}, "shortest_distances_of_other_pairs_Å": {"Ti–Ti": 3.29}, "lowest_mixture_of_other_formulas": [{"formula": "HfTiNi2", "space_group": "P2_1/m", "share_of_atoms": 0.667, "formation_energy_eV_per_atom": -0.449, "structure_is_from": "Alexandria"}, {"formula": "HfNi", "space_group": "Cmcm", "share_of_atoms": 0.333, "formation_energy_eV_per_atom": -0.5, "structure_is_from": "the Materials Project"}], "energy_above_that_mixture_meV_per_atom": 15}, "structure": {"origin_choice": 2, "cell": {"a": 3.988, "b": 13.876, "c": 3.286}, "sites": [["Hf", "4e", 0.25, 0.5764, 0.2309], ["Ti", "2a", 0.25, 0.25, 0.781], ["Ni", "2b", 0.25, 0.75, 0.7198], ["Ni", "4e", 0.25, 0.118, 0.2732]], "relaxed_in": "r²SCAN", "before_relaxation": {"source": "a calculated one from the Alexandria database", "space_group": "Pmmn", "origin_choice": 2, "cell": {"a": 4.044, "b": 13.94, "c": 3.286}, "sites": [["Hf", "4e", 0.25, 0.5765, 0.2288], ["Ti", "2a", 0.25, 0.25, 0.7821], ["Ni", "2b", 0.25, 0.75, 0.7184], ["Ni", "4e", 0.25, 0.1171, 0.2752]]}}, "notes_on_the_results": {"notes": ["The relaxed crystal is itself among the listed phases, one from Alexandria.", "No lower state came from starting with parallel or opposed spins."]}, "run_times": {"relaxation_and_ground_state": ["The learned potential PET-OMat, first guess at the structure, which DFT may not use (12 atoms): 9 s on 4 vCPUs (AMD EPYC).", "r²SCAN single point, 7 runs (12 atoms): from 18 s (168 k-points, light settings) to 49 s (168 k-points, spin-polarised, light settings) on 4 vCPUs (AMD EPYC), summing to 3.2 min.", "r²SCAN single point, 5 runs: from 14 s (12 atoms, 504 k-points) to 44 s (24 atoms, 96 k-points, spin-polarised, light settings) on 16 vCPUs (AMD EPYC), summing to 2.4 min.", "r²SCAN relaxation, 2 runs (12 atoms): 22 s (196 k-points, 6 steps) and 22 s (504 k-points, 3 steps) on 16 vCPUs (AMD EPYC).", "r²SCAN single point with band energies (12 atoms, 224 k-points, bands at 214 k-points): 19 s on 16 vCPUs (AMD EPYC).", "r²SCAN single point with density of states (12 atoms, 120 k-points, 960-point k-mesh for the density of states): 17 s on 16 vCPUs (AMD EPYC).", "r²SCAN+SOC single point with density of states (12 atoms, 120 k-points, 960-point k-mesh for the density of states): 70 s on 16 vCPUs (AMD EPYC).", "Together these used 91 vCPU-minutes."]}}